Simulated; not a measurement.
{"formula": "MgCd2Se3", "space_group": "Imm2", "property": "Seebeck coefficient against doping and temperature", "of": {"carriers": "holes"}, "method": {"name": "Boltzmann equation at a constant relaxation time, on r²SCAN's bands with spin–orbit coupling and without rVV10", "program": "The DFT code and BoltzTraP2 26.3.1"}, "notes": ["BoltzTraP2 interpolated the bands from 239 k-points that symmetry leaves distinct, and misses further points near the edges by about 1 meV.", "Each mass is that of one parabolic band with as many holes and the same conductivity or Seebeck coefficient.", "The values without an axis are for grains of all orientations side by side.", "While one sign of carrier conducts, the coefficient depends on how the relaxation time changes with energy, and not on its length. The second set of values has scattering in proportion to the density of states, which in doped crystals missed measurements by more, nearly always falling short, and sometimes had the wrong sign.", "Doping only moves the Fermi level in the static crystal's bands, which is crude at 10²¹ per cm³. Phonon drag and polarons are left out, and whether the crystal can be so doped or so heated isn't calculated.", "The remaining notes are on the crystal's structure and ground state.", "The gap in r²SCAN+rVV10 is typically 20 to 30% too narrow, by our tests."], "caution": "Some of these results are doubtful; see the notes after them.", "values": {"net_doping_per_cm3": [1e+18, 1e+19, 1e+20, 1e+21], "seebeck_coefficient_microvolt_per_K": {"300 K": [529, 335, 165, 58], "600 K": [646, 449, 259, 108], "900 K": [712, 515, 320, 150]}, "seebeck_coefficient_with_scattering_by_density_of_states_microvolt_per_K": {"300 K": [421, 235, 99, 26], "600 K": [554, 358, 178, 55], "900 K": [624, 427, 237, 85]}, "seebeck_coefficient_by_axis_microvolt_per_K": {"a": {"300 K": [513, 321, 160, 60], "600 K": [643, 446, 258, 108], "900 K": [711, 513, 319, 148]}, "b": {"300 K": [547, 352, 171, 54], "600 K": [650, 452, 260, 109], "900 K": [716, 518, 324, 157]}, "c": {"300 K": [539, 344, 166, 58], "600 K": [647, 450, 259, 109], "900 K": [712, 514, 319, 148]}}, "conductivity_over_relaxation_time_1e18_per_ohm_m_s": {"300 K": [0.03, 0.3, 2.8, 24], "600 K": [0.027, 0.27, 2.6, 23], "900 K": [0.025, 0.25, 2.4, 22]}, "conductivity_over_relaxation_time_by_axis_1e18_per_ohm_m_s": {"a": {"300 K": [0.042, 0.41, 3.6, 32], "600 K": [0.035, 0.35, 3.4, 30], "900 K": [0.032, 0.32, 3.1, 28]}, "b": {"300 K": [0.022, 0.22, 2.2, 18], "600 K": [0.021, 0.21, 2.1, 18], "900 K": [0.019, 0.19, 1.9, 17]}, "c": {"300 K": [0.027, 0.27, 2.6, 22], "600 K": [0.025, 0.25, 2.4, 21], "900 K": [0.023, 0.23, 2.2, 20]}}, "undoped_seebeck_coefficient_microvolt_per_K": {"900 K": -676}, "undoped_seebeck_coefficient_with_scattering_by_density_of_states_microvolt_per_K": {"900 K": -913}, "undoped_seebeck_coefficient_by_axis_microvolt_per_K": {"a": {"900 K": -612}, "b": {"900 K": -732}, "c": {"900 K": -690}}, "undoped_conductivity_over_relaxation_time_1e18_per_ohm_m_s": {"900 K": 0.0002}, "undoped_conductivity_over_relaxation_time_by_axis_1e18_per_ohm_m_s": {"a": {"900 K": 0.00022}, "b": {"900 K": 0.00019}, "c": {"900 K": 0.0002}}, "undoped_carriers_of_each_sign_per_cm3": {"900 K": 1100000000000000.0}, "fermi_level_below_the_valence_band_top_eV": {"300 K": [-0.08, -0.02, 0.06, 0.22], "600 K": [-0.24, -0.12, 0.01, 0.2], "900 K": [-0.42, -0.25, -0.06, 0.18]}, "conductivity_mass_in_electron_masses": {"300 K": [0.93, 0.95, 0.99, 1.2], "600 K": [1.0, 1.1, 1.1, 1.2], "900 K": [1.1, 1.1, 1.2, 1.3]}, "seebeck_mass_in_electron_masses": {"300 K": [1.3, 1.3, 1.5, 2.0], "600 K": [1.6, 1.6, 1.7, 2.0], "900 K": [1.8, 1.8, 1.9, 2.0]}, "highest_power_factor_over_relaxation_time_1e10_W_per_m_K2_s": {"300 K": 8.5, "600 K": 27, "900 K": 50}, "doping_at_that_power_factor_per_cm3": {"300 K": 4e+20, "600 K": 9e+20, "900 K": 1e+21}, "seebeck_coefficient_at_that_power_factor_microvolt_per_K": {"300 K": 95, "600 K": 112, "900 K": 150}, "with_a_coefficient_of_at_least_100_microvolt_per_K": {"highest_power_factor_over_relaxation_time_1e10_W_per_m_K2_s": {"300 K": 8.5}, "doping_at_that_power_factor_per_cm3": {"300 K": 3e+20}, "seebeck_coefficient_at_that_power_factor_microvolt_per_K": {"300 K": 102}}, "gap_of_these_bands_eV": 1.64}, "structure": {"cell": {"a": 4.279, "b": 12.809, "c": 6.035}, "sites": [["Mg", "2a", 0, 0, 0], ["Cd", "4d", 0, 0.3343, 0.9967], ["Se", "2b", 0, 0.5, 0.7349], ["Se", "4d", 0, 0.1628, 0.7537]], "relaxed_in": "r²SCAN+rVV10", "starting_structure": "a calculated one from the Alexandria database"}, "ground_state": {"method": "r²SCAN+rVV10", "program": "dft", "energy_above_hull_meV_per_atom": 9, "magnetic_order": "none"}, "notes_on_the_results": {"notes": ["The bands have a gap of 1.64 eV, against a gap of 1.74 eV without spin–orbit coupling.", "Within 0.3 eV of their top, the valence bands have maxima at Γ (one valley) and at Γ (one valley, 0.04 eV lower).", "The undoped values hang on the gap, and the coefficient above all on the assumption that electrons and holes have the same relaxation time. At 900 K they hold only for a perfect crystal, since a real one's defects can outnumber so few carriers. At 900 K the coefficient can be tens of μV/K off, since the sums count no state over 18 kT from the Fermi level. At 300 and 600 K the gap is too wide for the sums to give them.", "The highest power factor is sought among the dopings of 10¹⁷ to 10²¹ per cm³ that give the coefficient the carriers' own sign, and leave the Fermi level within 0.5 eV of the gap. At 900 K it is still rising at one of those limits. At 300 K its coefficient is under 100 μV/K in size, so the carriers' own conduction of heat would leave a poor thermoelectric."], "on_the_method": {"known_error": "In our only tests with gaps over 1 eV in r²SCAN, on three oxides and TiCoSb, whose gaps reach 2.2 eV, it fell short of all 14 measured coefficients, typically by a third."}}, "run_times": {"this_property": ["r²SCAN single point, 2 runs (6 atoms): 7 s (72 k-points) and 16 s (240 k-points) on 4 vCPUs.", "r²SCAN single point with band energies, 2 runs (6 atoms, 72 k-points): 9 s (bands at 4 k-points) and 18 s (bands at 78 k-points) on 4 vCPUs (AMD EPYC).", "r²SCAN+SOC single point with band energies, 3 runs (6 atoms, 72 k-points): from 15 s (bands at 48 k-points) to 24 s (bands at 131 k-points) on 16 vCPUs (AMD EPYC), summing to 61 s.", "r²SCAN+SOC single point with band energies (6 atoms, 72 k-points, bands at 4 k-points): 19 s on 4 vCPUs (AMD EPYC).", "BoltzTraP2, band interpolation and Boltzmann transport (6 atoms, 12 bands, 239 irreducible k-points): 14 s on 4 vCPUs (AMD EPYC).", "BoltzTraP2, band interpolation and search for valleys (6 atoms, 12 bands, 239 irreducible k-points): 10 s on 4 vCPUs (AMD EPYC).", "Together these used 22 vCPU-minutes."]}}